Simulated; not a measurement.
{"formula": "RuSeS", "space_group": "Pmn2_1", "property": "elastic stiffness", "method": {"name": "r²SCAN, from the stresses under strains of about 1% with the atoms relaxed, at 0 K", "program": "dft", "known_error": "In our tests of r²SCAN on semiconductors and insulators without moments, the bulk modulus was typically 6% from the measured one (167 crystals), and the shear modulus 4%, mostly too high (57)."}, "notes": ["The constants are the independent ones, in Voigt's notation, with x along a and y in the plane of a and b.", "The first three moduli are a polycrystal's, as Hill's means of Reuss's and Voigt's bounds, and they give the sound speeds and the Debye temperature. The hydrostatic bulk modulus is a single crystal's, in the limit of zero pressure. The minimum conductivity is Cahill's estimate of what vibrations alone would carry in the same solid fully disordered, at high temperature, and isn't the crystal's.", "An elastically stable crystal can still have unstable vibrations."], "caution": "The crystal's structure or ground state is in some doubt; see the notes after the results.", "structure": {"cell": {"a": 3.67, "b": 4.741, "c": 5.819}, "sites": [["Ru", "2a", 0, 0.2365, 0], ["Se", "2a", 0, 0.4542, 0.3801], ["S", "2a", 0, 0.0464, 0.6253]], "relaxed_in": "r²SCAN", "starting_structure": "a calculated one from the Alexandria database"}, "values": {"bulk_modulus_GPa": 154, "shear_modulus_GPa": 101, "young_modulus_GPa": 250, "poisson_ratio": 0.23, "elastically_stable": true, "elastic_constants_GPa": {"C11": 274, "C12": 125, "C13": 62.8, "C22": 250, "C23": 63.5, "C33": 367, "C44": 120, "C55": 72.9, "C66": 124}, "density_g_per_cm3": 6.96, "hydrostatic_bulk_modulus_GPa": 154, "bulk_modulus_bounds_GPa": [154, 155], "shear_modulus_bounds_GPa": [96.8, 106], "universal_anisotropy_index": 0.49, "bulk_over_shear_modulus": 1.52, "young_moduli_along_x_y_z_GPa": [209, 190, 346], "linear_compressibilities_along_x_y_z_per_TPa": [2.08, 2.47, 1.94], "longitudinal_sound_speed_km_per_s": 6.45, "transverse_sound_speed_km_per_s": 3.82, "mean_sound_speed_km_per_s": 4.23, "debye_temperature_K": 491, "minimum_lattice_thermal_conductivity_W_per_m_K": 1.2}, "ground_state": {"method": "r²SCAN", "program": "dft", "energy_above_hull_meV_per_atom": 44, "magnetic_order": "none"}, "notes_on_the_results": {"notes": ["The remaining notes are on the crystal's structure and ground state.", "Another structure of this formula, one from the Materials Project in space group P2_13, lies 25 meV per atom below the crystal.", "At its size, the gap in r²SCAN is typically 20 to 40% too narrow, by our tests, and can be under half the real one."]}, "run_times": {"this_property": ["r²SCAN relaxation in a fixed cell for the elastic constants, 6 runs (6 atoms, 480 k-points): from 15 s to 54 s (both of those: 5 steps) on 16 vCPUs, summing to 2.9 min."]}}